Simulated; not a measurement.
{"formula": "Ca2CuGa7", "space_group": "P-4m2", "property": "plasma frequency and Fermi velocity", "method": {"name": "r²SCAN", "program": "The DFT code and BoltzTraP2 26.3.1", "known_error": "In our tests on 28 metals, its plasma frequencies missed the measured ones by 13% in the median and were mostly too high, most of all in the magnets Fe and FeSn, at 1.7 and 2.6 times the measured."}, "notes": ["BoltzTraP2 interpolated the bands from 1768 irreducible k-points. The sums over the Fermi surface are at 300 K, without spin–orbit coupling. The plasma frequency is Drude's, unscreened. All electrons are taken to have one mean free path λ, which isn't calculated. Correlations that make electrons heavier are left out."], "caution": "The crystal's structure or ground state is in some doubt; see the notes after the results.", "structure": {"cell": {"a": 4.177, "c": 10.853}, "sites": [["Ca", "2g", 0, 0.5, 0.2408], ["Cu", "1a", 0, 0, 0], ["Ga", "1b", 0.5, 0.5, 0], ["Ga", "1c", 0.5, 0.5, 0.5], ["Ga", "1d", 0, 0, 0.5], ["Ga", "2g", 0, 0.5, 0.642], ["Ga", "2g", 0, 0.5, 0.8701]], "relaxed_in": "r²SCAN", "starting_structure": "a calculated one from the Alexandria database"}, "values": {"plasma_frequency_eV": 4.91, "rms_fermi_velocity_1e5_m_per_s": 8.88, "resistivity_times_mean_free_path_1e-16_ohm_m2": 18.9, "lowest_plasma_frequency_eV": 2.29, "highest_plasma_frequency_eV": 5.79, "resistivity_times_mean_free_path_along_best_axis_1e-16_ohm_m2": 13.9, "resistivity_times_mean_free_path_along_worst_axis_1e-16_ohm_m2": 71.1}, "ground_state": {"method": "r²SCAN", "program": "dft", "energy_above_hull_meV_per_atom": 10, "magnetic_order": "none"}, "notes_on_the_results": {"notes": ["The plasma frequency is 5.79 eV in the ab plane and 2.29 along c, with a root mean square of 4.91. On their own k-mesh, these sums have 0.22 states per eV and atom at the Fermi level.", "The resistivity times λ is 13.9 × 10⁻¹⁶ Ω m² in the ab plane and 71.1 along c, with a harmonic mean of 18.9.", "The remaining notes are on the crystal's structure and ground state.", "The crystal lies 10 meV per atom above another structure of this formula, one built by analogy with a form of Ca₂AuGa₇, in space group P4mm."]}, "run_times": {"this_property": ["r²SCAN single point with band energies (10 atoms, 256 k-points, bands at 50 k-points): 29 s on 4 vCPUs (AMD EPYC).", "r²SCAN single point with band energies, 8 runs (10 atoms, 256 k-points): from 17 s (bands at 115 k-points) to 58 s (bands at 1,768 k-points) on 16 vCPUs (AMD EPYC), summing to 4.0 min.", "BoltzTraP2, band interpolation and Boltzmann transport, 5 runs (10 atoms, 4 bands): from 6 s (50 irreducible k-points) to 25 s (1,768 irreducible k-points) on 4 vCPUs (AMD EPYC), summing to 52 s.", "Together these used 69 vCPU-minutes."]}}